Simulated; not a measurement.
{"material": "amorphous Ba₃₀Si₃₀Zr₂₂La₁₈ oxide", "family": "optical oxide films and glasses", "design": {"base": "Ba", "second": "La", "second_percent": 18, "third": "Zr", "third_percent": 22, "fourth": "Si", "fourth_percent": 30}, "nominal_atomic_percent": {"Ba": 11.49, "La": 6.9, "O": 61.69, "Si": 11.49, "Zr": 8.43}, "method": "One cell of this glass, which learned potentials quenched from the melt and DFT then relaxed. One cell's values scatter about the glass's. Springs kept the hot anions from pairing. So fast a quench leaves more disorder than a real glass has, and the composition may really crystallise or unmix. VASP then calculated the cells in r²SCAN+rVV10 at one k-point, without spin. A cell counts as relaxed if no force is over 0.15 eV/Å. A learned potential proposes how the ions follow a strain or a field, and directions in which it slides are pinned. That can leave one cell's modulus a fifth too high. The moduli are Voigt's averages, an upper bound. Neighbours are counted within 1.32 times the cation's usual distance to its three nearest anions, and their means are over the cations. The mean bond length averages each kind of bond's median. The formation energy is from the elements' crystals and molecules, whose runs had their own cutoff and k-meshes, with no correction. The electrons' responses are plain r²SCAN's. The spectrum is of independent electrons on a finer mesh, with the empty bands raised by HSE06's shift. Tauc's line is fitted where α is 30,000 to 200,000 per cm, and no gap is given where it ends well below the cells' lowest transitions. The index is at 633 nm, from ε∞ in a finite field, with that spectrum's dispersion.", "check_against_measurements": {"summary": "Against measurements on dense films and bulk glasses of oxides and oxynitrides, this method's mean error, and its root-mean-square error in a change, were: density 1% low and 5% (45 cases); Young's modulus 18% low and 21% (29 cases); index 1% high and 3% (34 cases); dielectric constant κ 3% low and 37% (76 cases); Tauc gap 13% low and 23% (31 cases, and 1 with no value). Over amorphous materials of all sorts, they were 1% high and 2% for 50 bond lengths, and 1% high and 13% for 53 coordination numbers. No formation energy or thermal conductivity was compared.", "properties": {"density": {"bar": "met", "least_change_taken_as_resolved": "12%"}, "Young's modulus": {"bar": "missed, with an error in a change of 21% (23% among films), against a bar of 11% and 64% for predicting no change", "least_change_taken_as_resolved": "26%"}, "refractive index": {"bar": "missed, with an error in a change of 4.1% among films, against a bar of 3.5% and 19% for predicting no change", "least_change_taken_as_resolved": "7%"}, "dielectric constant κ": {"bar": "missed, with an error in a change of 37% (45% among films), against a bar of 15% and 90% for predicting no change", "least_change_taken_as_resolved": "57%"}, "Tauc gap": {"bar": "missed, with an error in a change of 23%, against a bar of 9% and 39% for predicting no change", "least_change_taken_as_resolved": "26%"}, "mean bond length": {"bar": "missed, with an error in a change of 2.7% among films, against a bar of 2% and 22% for predicting no change", "least_change_taken_as_resolved": "4%"}, "mean coordination number": {"bar": "missed, with an error in a change of 13% (15% among films), against a bar of 10% and 69% for predicting no change", "least_change_taken_as_resolved": "17%"}}}, "atoms_in_the_cell": {"Ba": 12, "La": 6, "O": 61, "Si": 12, "Zr": 8}, "density_g_per_cm3": 4.789, "youngs_modulus_gpa": 67.73, "mean_coordination": 5.974, "mean_bond_length_angstrom": 2.349, "formation_energy_ev_per_atom": -3.41, "bulk_modulus_gpa": 63.593, "shear_modulus_gpa": 25.607, "failures": [], "structure_from_the_learned_potential": {"cubic_cell_side_angstrom": 11.677, "positions_angstrom": {"Ba": [[0.598, 4.163, 1.756], [0.016, 1.393, 5.384], [9.671, 1.562, 0.193], [7.232, 9.31, 2.466], [0.004, 5.757, 9.703], [4.851, 5.83, 2.921], [4.186, 8.655, 6.614], [7.519, 5.693, 11.296], [8.756, 2.745, 7.953], [1.269, 8.139, 3.448], [10.945, 9.183, 11.64], [3.725, 2.633, 4.537]], "La": [[3.992, 4.793, 9.099], [4.129, 8.562, 10.569], [8.32, 4.033, 3.796], [0.627, 9.066, 7.325], [1.816, 0.132, 1.677], [7.279, 10.97, 8.939]], "O": [[2.147, 0.613, 4.26], [6.72, 5.227, 4.94], [5.488, 0.15, 7.379], [2.408, 2.506, 2.039], [2.093, 9.938, 5.567], [5.802, 9.62, 0.257], [1.723, 4.26, 8.449], [3.901, 7.301, 0.954], [9.999, 11.172, 4.219], [5.715, 3.531, 11.408], [2.977, 5.142, 4.562], [9.421, 0.392, 9.28], [8.057, 0.273, 6.693], [8.168, 7.483, 5.121], [10.748, 11.158, 7.012], [2.544, 9.366, 8.715], [0.051, 10.154, 2.369], [7.728, 6.308, 2.225], [2.917, 10.089, 3.063], [3.325, 2.707, 10.253], [2.65, 6.515, 10.464], [9.954, 7.495, 3.176], [10.672, 8.054, 8.926], [9.714, 3.328, 5.528], [3.881, 0.827, 0.74], [0.144, 10.737, 9.263], [6.929, 1.035, 11.003], [1.258, 6.644, 1.116], [10.344, 4.789, 7.651], [8.646, 9.329, 7.615], [5.709, 6.482, 9.608], [2.374, 9.996, 11.542], [7.879, 2.436, 2.161], [11.429, 1.663, 8.315], [3.62, 6.18, 7.396], [6.271, 0.261, 2.091], [2.386, 0.914, 8.444], [1.194, 0.877, 10.978], [7.313, 10.238, 4.892], [6.126, 2.493, 9.015], [9.339, 10.833, 1.583], [5.98, 8.874, 8.69], [5.251, 2.825, 2.33], [10.221, 5.854, 5.178], [4.435, 11.169, 4.974], [8.712, 9.419, 10.182], [1.241, 7.109, 6.173], [9.722, 6.929, 0.551], [0.503, 4.106, 5.726], [8.134, 7.151, 8.988], [0.118, 3.483, 10.89], [3.154, 4.815, 0.766], [4.48, 11.39, 9.968], [5.612, 7.622, 4.589], [4.012, 2.963, 7.189], [6.425, 6.888, 7.009], [11.147, 1.025, 2.39], [9.911, 4.936, 2.368], [6.506, 1.762, 4.318], [10.463, 8.62, 5.494], [8.177, 3.317, 10.479]], "Si": [[10.502, 11.206, 2.651], [10.844, 0.152, 8.539], [2.687, 6.359, 0.414], [6.717, 2.618, 10.524], [6.557, 7.365, 8.551], [6.706, 6.776, 5.399], [9.746, 7.354, 4.818], [9.129, 8.486, 8.942], [10.672, 4.552, 6.113], [2.894, 10.861, 4.479], [6.484, 1.769, 2.631], [9.356, 6.425, 2.026]], "Zr": [[3.828, 2.86, 0.686], [5.449, 11.523, 0.162], [9.118, 10.363, 5.872], [2.185, 11.075, 9.884], [1.27, 2.509, 9.597], [2.14, 5.384, 6.335], [6.294, 0.121, 5.528], [4.314, 1.487, 8.406]]}}, "structure_relaxed_by_dft": {"cubic_cell_side_angstrom": 11.619, "positions_angstrom": {"Ba": [[0.873, 4.434, 2.673], [11.428, 1.272, 5.234], [9.796, 1.706, 0.196], [7.242, 9.253, 2.498], [11.6, 5.742, 9.81], [4.906, 5.787, 2.879], [4.305, 8.844, 6.583], [7.426, 5.591, 11.281], [8.83, 2.77, 7.998], [1.422, 8.204, 3.371], [10.91, 9.13, 11.564], [3.736, 2.622, 4.665]], "La": [[3.967, 4.757, 8.971], [4.09, 8.505, 10.549], [8.306, 4.024, 3.743], [0.636, 9.005, 7.237], [1.706, 0.18, 1.643], [7.266, 10.941, 8.995]], "O": [[2.044, 0.744, 4.21], [6.763, 5.263, 4.92], [5.456, 11.589, 7.364], [2.141, 2.511, 1.86], [2.102, 9.997, 5.534], [5.752, 9.54, 0.335], [1.728, 4.266, 8.235], [3.793, 7.334, 1.046], [9.719, 10.94, 4.111], [5.617, 3.397, 11.278], [2.897, 5.117, 4.442], [9.419, 0.397, 9.224], [8.048, 0.278, 6.64], [8.163, 7.575, 5.004], [10.624, 10.969, 6.924], [2.563, 9.294, 8.681], [0.021, 10.082, 2.364], [7.783, 6.231, 2.225], [2.949, 10.203, 3.039], [3.2, 2.76, 10.178], [2.649, 6.405, 10.473], [10.015, 7.417, 3.075], [10.636, 7.988, 8.842], [9.661, 3.297, 5.503], [3.798, 0.833, 0.749], [0.16, 10.645, 9.146], [6.958, 0.938, 11.127], [1.179, 6.598, 1.144], [10.418, 4.811, 7.572], [8.529, 9.195, 7.591], [5.666, 6.39, 9.544], [2.311, 9.933, 11.492], [7.725, 2.53, 2.074], [11.405, 1.563, 8.046], [3.617, 6.212, 7.271], [6.174, 0.291, 2.212], [2.429, 0.858, 8.353], [1.113, 0.875, 10.839], [7.084, 10.155, 4.962], [6.269, 2.134, 9.006], [9.276, 10.72, 1.449], [5.953, 8.819, 8.749], [5.078, 2.826, 2.338], [10.115, 5.795, 5.078], [4.356, 11.406, 4.973], [8.696, 9.352, 10.145], [1.188, 7.102, 5.999], [9.685, 6.847, 0.435], [0.504, 4.098, 5.507], [8.1, 7.052, 9.008], [11.466, 3.352, 10.442], [3.166, 4.836, 0.956], [4.488, 11.335, 9.987], [5.587, 7.626, 4.539], [4.215, 2.902, 7.222], [6.458, 6.946, 6.96], [10.98, 0.973, 2.481], [9.969, 4.837, 2.246], [6.495, 1.909, 4.321], [10.459, 8.563, 5.437], [8.129, 3.275, 10.48]], "Si": [[10.354, 11.075, 2.601], [10.783, 0.091, 8.409], [2.637, 6.322, 0.492], [6.721, 2.475, 10.537], [6.534, 7.318, 8.538], [6.714, 6.817, 5.347], [9.748, 7.324, 4.709], [9.086, 8.394, 8.913], [10.64, 4.527, 6.027], [2.861, 10.975, 4.458], [6.374, 1.844, 2.641], [9.409, 6.333, 1.93]], "Zr": [[3.671, 2.855, 0.644], [5.407, 11.445, 0.298], [8.96, 10.171, 5.843], [2.153, 11.007, 9.826], [1.21, 2.487, 9.366], [2.102, 5.424, 6.274], [6.296, 0.224, 5.531], [4.37, 1.347, 8.401]]}}, "run_times": ["melt and quench on the learned potential PET-MAD-S 1.6 (with VASP's single points, to correct its pressure), 6 runs (97 to 104 atoms): 3,847 to 7,412 s each on 4 vCPUs (AMD EPYC, Intel Xeon).", "r²SCAN+rVV10 relaxation in VASP, 6 runs (97 to 104 atoms): 471 to 2,283 s each on 16 vCPUs (AMD EPYC, Intel Xeon).", "r²SCAN response to a field in VASP, 4 runs (97 to 104 atoms): 1,619 to 5,652 s each on 16 vCPUs (AMD EPYC, Intel Xeon).", "r²SCAN+rVV10 force constants in VASP, 4 runs (97 to 104 atoms): 1,097 to 1,646 s each on 16 vCPUs (AMD EPYC).", "r²SCAN+rVV10 elastic constants in VASP, 6 runs (97 to 104 atoms): 1,005 to 2,730 s each on 16 vCPUs (AMD EPYC).", "HSE06 levels in VASP, 4 runs (97 to 104 atoms): 403 to 542 s each on 16 vCPUs (AMD EPYC).", "r²SCAN optical spectrum in VASP, 4 runs (97 to 104 atoms): 1,519 to 3,029 s each on 16 vCPUs (AMD EPYC, Intel Xeon)."]}